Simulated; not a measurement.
{"formula": "Ba3Al2Ge2", "space_group": "Immm", "property": "phonon-limited electrical resistivity", "method": {"name": "Harmonic phonons and their coupling to the electrons by linear response in r²SCAN, without spin–orbit coupling, and then the Boltzmann equation, whose result our own script scales to the converged plasma energy", "program": "dft", "known_error": "In our tests it gave 0.35 to 1.6 times the measured resistivities of 37 compounds, and typically 0.85 times."}, "notes": ["The mesh of phonons stands for a supercell 13 Å wide. The electrons' smearing of 0.4 eV, with which the phonons were calculated, can hide a weak charge-density wave. For the sums over the Fermi surface, the phonons and their coupling were interpolated onto a much denser mesh.", "The resistivity that is given without an axis is the inverse of the conductivity's mean over directions, the mean free path is a mean too, and the plasma energy a root mean square.", "In our tests on 20 superconductors, λ in r²SCAN was typically 1.5 times the value inferred from experiment."], "caution": "Some of these results are doubtful; see the notes after them.", "values": {"resistivity_300K_microohm_cm": 100, "resistivity_by_axis_300K_microohm_cm": {"a": 50, "b": 110, "c": 1100}, "resistivity_rise_300K_percent_per_K": 0.35, "resistivity_77K_microohm_cm": 18, "resistivity_of_8nm_wire_along_best_of_three_axes_300K_microohm_cm": 62, "current_weighted_mean_free_path_300K_nm": 4.8, "drude_lifetime_300K_fs": 11, "electronic_thermal_conductivity_by_wiedemann_franz_300K_W_per_m_K": 7.3, "plasma_energy_eV": 2.1, "plasma_energy_by_axis_eV": {"a": 2.9, "b": 2.0, "c": 0.61}, "root_mean_square_fermi_speed_1e6_m_per_s": 0.36, "states_of_both_spins_at_fermi_level_per_eV_per_atom": 0.4, "electron_phonon_coupling_lambda": 0.35, "transport_electron_phonon_coupling": 0.37, "phonon_energy_below_which_half_of_the_transport_coupling_lies_meV": 12, "phonon_energy_below_which_half_of_the_resistivity_at_77K_lies_meV": 11}, "structure": {"cell": {"a": 4.348, "b": 5.165, "c": 20.018}, "sites": [["Ba", "2a", 0, 0, 0], ["Ba", "4j", 0.5, 0, 0.1839], ["Al", "4i", 0, 0, 0.4353], ["Ge", "4j", 0.5, 0, 0.3651]], "relaxed_in": "r²SCAN", "starting_structure": "a calculated one from the Materials Project"}, "ground_state": {"method": "r²SCAN", "program": "dft", "energy_above_hull_meV_per_atom": 0, "magnetic_order": "none"}, "notes_on_the_results": {"notes": ["The density of states is averaged over much less than 0.1 eV, and a mean over that range differs from it.", "In μΩ cm, the resistivity is 1207 times the transport coupling, λ_tr, over the square of the plasma energy in eV, times 0.97 for how fully 300 K excites the phonons, and times 0.99 for the rest: the current favours the states that scatter least, and the bands change within kT of the Fermi level. The rise with temperature and the value at 77 K are by Ziman's formula, which at 77 K lay 10 to 80% above the full Boltzmann equation in our tests.", "The wire is a square one along a, the best of three directions at right angles, whose walls scatter every electron diffusely. Wires in other directions may differ: in our two tests on cubic metals, they gave up to 7% more in NiAl, and about twice as much in ReO₃.", "The mean free path isn't scaled to the converged plasma energy, and its convergence with the mesh for the Fermi surface wasn't checked. With an eighth of the points on the mesh for the Fermi surface, the resistivity comes out within 1%, and the wire's differs by 1%. The full mesh's density of states is within 3% of the converged one. The phonons' own mesh wasn't refined. The phonons were calculated directly at none of the wavevectors that would double the primitive cell, so an instability there could be missed."]}, "run_times": {"this_property": ["r²SCAN single point, 2 runs (7 atoms): 6 s (48 k-points) and 50 s (480 k-points) on 4 vCPUs (Intel Xeon).", "r²SCAN relaxation (7 atoms, 160 k-points, 4 steps): 7 s on 16 vCPUs (AMD EPYC).", "r²SCAN DFPT electron–phonon coupling with its ground state, Boltzmann resistivity and Eliashberg equations (7 atoms, 243 k-points, 9-point q-mesh, 4,608-point fine k- and q-mesh): 24 min on 60 vCPUs (Intel Xeon).", "Together these used 24 vCPU-hours."]}}